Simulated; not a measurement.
{"formula": "C17H12N2O3", "space_group": "Cc", "property": "band gap", "method": {"name": "HSE06, without phonons or spin–orbit coupling, but for the values that name the coupling", "program": "dft", "known_error": ""}, "notes": ["HSE06's band edges were sought on its k-mesh, at points where the ground state's bands lie at or near their edges, and where its own levels pointed to a narrower gap. So a place that symmetry doesn't fix is usually taken from those bands, and is only rough.", "Coordinates of k are in the reciprocal axes of the conventional cell."], "structure": {"cell": {"a": 25.758, "b": 6.115, "c": 8.286, "beta": 105.42}, "sites": [["C", "4a", 0, -0.0023, 0], ["C", "4a", 0.0246, 0.1413, 0.9133], ["C", "4a", 0.1027, 0.5054, 0.7004], ["C", "4a", 0.1472, 0.3665, 0.1646], ["C", "4a", 0.1578, 0.1494, 0.2226], ["C", "4a", 0.1804, 0.4676, 0.0812], ["C", "4a", 0.2021, 0.0408, 0.2018], ["C", "4a", 0.2258, 0.3589, 0.0565], ["C", "4a", 0.2376, 0.1424, 0.1206], ["C", "4a", 0.2609, 0.4572, 0.9719], ["C", "4a", 0.2837, 0.0333, 0.1003], ["C", "4a", 0.3053, 0.3486, 0.9527], ["C", "4a", 0.3171, 0.1344, 0.0181], ["C", "4a", 0.3899, 0.1412, 0.5682], ["C", "4a", 0.4362, 0.2194, 0.5077], ["C", "4a", 0.4552, 0.4318, 0.5476], ["C", "4a", 0.4641, 0.0862, 0.423], ["H", "4a", 0.0177, 0.162, 0.5337], ["H", "4a", 0.0448, 0.4847, 0.3033], ["H", "4a", 0.0596, 0.0938, 0.8726], ["H", "4a", 0.131, 0.0699, 0.285], ["H", "4a", 0.1714, 0.3665, 0.5364], ["H", "4a", 0.2104, 0.1246, 0.7484], ["H", "4a", 0.2519, 0.3792, 0.4217], ["H", "4a", 0.2916, 0.1317, 0.6467], ["H", "4a", 0.3317, 0.4236, 0.8858], ["H", "4a", 0.3727, 0.0922, 0.8842], ["H", "4a", 0.4347, 0.4639, 0.117], ["H", "4a", 0.4526, 0.0829, 0.8941], ["O", "4a", 0.0707, 0.3788, 0.2696], ["O", "4a", 0.0968, 0.3096, 0.6717], ["O", "4a", 0.3794, 0.2322, 0.689], ["N", "4a", 0.007, 0.3455, 0.8757], ["N", "4a", 0.3625, 0.0327, 0.9868]], "relaxed_in": "r²SCAN+rVV10", "starting_structure": "a measured one from the Crystallography Open Database"}, "values": {"band_gap_eV": 2.98, "gap_type": "indirect, but nearly direct", "valence_top_at": "near k = (1, 0.27, 0)", "conduction_bottom_at": "zone-boundary point k = (1, 0, 0)", "least_direct_gap_eV": 3.0, "least_direct_gap_at": "zone-boundary point k = (1, 0, 0)", "band_gap_with_spin_orbit_eV": 2.98}, "ground_state": {"method": "r²SCAN+rVV10", "program": "dft", "energy_above_hull_meV_per_atom": 187, "band_gap_eV": 2.34, "magnetic_order": "none"}, "notes_on_the_results": {"notes": ["At their nearest, the two edges' k-points lie 0.27 Å⁻¹ apart.", "Spin–orbit coupling doesn't change the gap in r²SCAN on this structure, and so is taken not to change HSE06's.", "The remaining notes are on the crystal's structure and ground state.", "Its volume ends 7% smaller than in the measured structure from which it began. The calculation leaves out thermal and zero-point expansion."]}, "run_times": {"this_property": ["HSE06 single point with band energies (68 atoms, 15 k-points, bands at 6 k-points): 2.2 min on 16 vCPUs (Intel Xeon).", "r²SCAN single point, 2 runs (68 atoms): 16 s (15 k-points) and 17 s (72 k-points) on 16 vCPUs.", "r²SCAN single point with band energies, 2 runs (68 atoms, 15 k-points): 12 s (bands at 14 k-points) and 49 s (bands at 48 k-points) on 16 vCPUs.", "r²SCAN+SOC single point with band energies (68 atoms, 15 k-points, with a search for the band edges over many further k-points): 3.5 min on 16 vCPUs (Intel Xeon).", "Together these used 1.9 vCPU-hours.", "Of these, the runs added for a study of the band edges with spin–orbit coupling (methods run: r²SCAN, r²SCAN+SOC) used 81 vCPU-minutes.", "A calculation may also rest on runs that weren't added for it."]}}